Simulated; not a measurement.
{"material": "amorphous Hf₅₇La₄₃ oxide", "nominal_atomic_percent": {"Hf": 20.47, "La": 15.44, "O": 64.09}, "how_its_cells_were_made": "The learned potential PET-MAD-S 1.6 cooled 6 melts of about 103 atoms (starting temperature 4400 to 4500 K) at 97 to 99 K/ps, with its pressure corrected to DFT's, to 45% of their starting temperature, and then to 300 K in a few ps. VASP, in r²SCAN+rVV10 without spin, then relaxed each glass's atoms and volume at 0 K. Springs kept the hot anions from pairing. So fast a quench leaves more disorder than a real glass has, and the composition may really crystallise or unmix.", "cell": "Number 2 of 6. One cell's values scatter about the glass's.", "atoms_in_the_cell": {"Hf": 21, "La": 16, "O": 66}, "structure": {"method": "A learned potential's quench, last relaxed in r²SCAN+rVV10 by our DFT code.", "cubic_cell_side_angstrom": 11.431, "positions_angstrom": {"Hf": [[4.7, 0.97, 10.42], [7.93, 10.14, 6.12], [9.56, 9.16, 9.02], [6.4, 4.96, 2.76], [9.12, 11.29, 3.34], [0.22, 7.18, 7.48], [9.65, 4.56, 9.9], [4.36, 11.12, 6.63], [10.39, 10.63, 0.3], [1.55, 1.69, 7.44], [6.38, 4.38, 8.59], [10.39, 5.05, 1.79], [3.47, 0.45, 1.88], [3.18, 4.88, 8.45], [0.65, 2.28, 3.65], [10.58, 1.39, 9.33], [5.3, 6.04, 5.94], [7.0, 10.17, 0.71], [0.91, 8.96, 2.17], [8.51, 6.76, 7.16], [6.4, 1.33, 4.27]], "La": [[5.51, 8.12, 8.8], [3.98, 8.67, 0.76], [5.81, 8.74, 3.76], [4.71, 4.35, 0.17], [1.79, 10.07, 9.42], [8.14, 2.17, 0.62], [3.74, 3.23, 5.02], [8.82, 3.34, 5.23], [7.87, 7.04, 0.29], [7.12, 1.17, 8.1], [1.28, 2.71, 0.01], [10.0, 7.55, 4.34], [2.64, 8.06, 5.38], [0.25, 10.74, 5.71], [2.4, 5.77, 2.96], [1.07, 6.6, 10.78]], "O": [[1.66, 1.47, 2.16], [6.21, 6.37, 4.23], [3.31, 8.39, 9.95], [6.65, 6.15, 7.53], [2.59, 4.4, 10.26], [11.22, 3.35, 9.5], [9.83, 3.69, 0.39], [5.34, 10.48, 1.81], [4.34, 4.55, 2.66], [0.64, 9.54, 0.2], [2.38, 11.32, 7.19], [6.14, 8.77, 11.01], [10.57, 3.69, 3.31], [4.61, 1.33, 3.32], [2.04, 7.46, 1.19], [6.51, 3.5, 1.33], [7.66, 3.45, 7.42], [3.73, 2.09, 0.45], [4.07, 9.97, 5.1], [8.61, 11.36, 1.32], [5.87, 6.23, 1.18], [1.22, 8.95, 7.16], [8.74, 10.69, 7.89], [1.55, 1.51, 5.31], [11.11, 6.98, 2.41], [3.51, 11.02, 11.33], [7.56, 8.75, 2.04], [7.66, 4.92, 10.09], [1.82, 6.27, 8.33], [6.5, 3.46, 4.4], [10.76, 1.15, 0.01], [9.91, 8.29, 7.06], [9.58, 9.99, 4.88], [11.31, 8.15, 9.36], [1.41, 1.21, 9.42], [3.47, 5.68, 5.25], [5.14, 1.37, 6.01], [0.43, 6.72, 5.58], [8.9, 9.44, 10.98], [8.09, 1.66, 3.18], [8.44, 5.56, 2.3], [7.62, 8.19, 5.8], [7.15, 10.78, 4.18], [6.53, 0.44, 10.93], [4.6, 7.7, 6.68], [4.84, 5.67, 9.44], [7.85, 1.05, 5.89], [0.76, 9.05, 4.19], [11.03, 1.33, 7.33], [10.77, 10.77, 9.59], [6.14, 10.26, 7.1], [10.6, 10.13, 2.29], [10.04, 5.81, 8.25], [0.94, 4.77, 1.14], [9.0, 5.67, 5.56], [3.74, 7.79, 3.25], [4.85, 4.37, 7.11], [4.57, 0.13, 8.68], [10.15, 6.07, 11.17], [5.49, 2.8, 9.6], [2.49, 10.18, 2.24], [10.57, 0.96, 4.14], [8.76, 2.12, 9.61], [2.49, 3.38, 7.31], [8.0, 7.87, 8.96], [1.82, 3.8, 3.99]]}}, "density": {"method": "The volume that VASP's r²SCAN+rVV10 gave after the learned potential's quench.", "known_error": "It was 4% from the measured density (root mean square) in 45 oxide glasses and dense films.", "g_per_cm3": 7.81}, "thermal_conductivity": {"method": "Calculated by the harmonic theory of Allen and Feldman, in r²SCAN+rVV10 without spin, by our plane-wave PAW DFT code. That relaxed the cell's atoms again at its volume, to 0.003 eV/Å, and found its force constants by perturbation theory, at 500 eV and Γ. They were interpolated to 4×4×4 wavevectors, with the long-ranged forces of the Born charges. A mode's diffusivity sums its couplings to the others by the heat flux, and we gave that sum's delta function a Gaussian's standard deviation of 0.91 meV, which is four spacings of the lower half of the modes. The modes have Bose–Einstein statistics, and the structure is frozen at every temperature. Anharmonicity, the long free paths of sound waves, any electrons' heat and a film's interfaces are left out.", "known_error": "It usually reads low, and it failed its check on films. For about 55 bulk oxide glasses at room temperature, it gave a median 0.8 of the measured value, and 0.65 to 1.1 for eight in ten. About a quarter of those were measured as diffusivities, which we multiplied by our own heat capacities. For 19 oxide and nitride films the median was 0.8 too, but that range was 0.5 to 1.6, and it predicted the changes between one laboratory's films no better than assuming none. In–Zn and In–Ga–Zn oxides read 0.45 to 0.75, and no oxide of Hf or Zr could be checked. Other temperatures are nearly unchecked, and the cold values can be much lower still, as Si₃N₄'s was at 100 K.", "at_300_k_w_per_m_k": 0.746, "along_x_y_and_z_at_300_k_w_per_m_k": [0.766, 0.729, 0.742], "by_temperature_w_per_m_k": {"100 K": 0.405, "150 K": 0.54, "200 K": 0.636, "250 K": 0.701, "300 K": 0.746, "400 K": 0.799, "500 K": 0.828, "600 K": 0.845}}, "dielectric_response": {"method": "Perturbation theory in r²SCAN+rVV10 by our DFT code, on a shifted 2×2×2 mesh, with the ions' part from the harmonic modes at Γ. One soft mode can dominate that part in a cell.", "known_error": "These weren't themselves checked against measurements. In 356 oxide cells both constants were a median 2% above those of a method in VASP, whose static constant erred by about 25% against measured oxides. That one was 1.6 to 1.8 times too high for five of nine films with much La or Zr, and only 0.4 to 0.6 of the four highest measured constants, those of Nb₂O₅, SrTa₂O₆, LaLuO₃ and a bismuth borate.", "electronic_dielectric_constant": 4.23, "static_dielectric_constant": 24.7, "mean_born_charges_e": {"Hf": 4.8, "La": 4.21, "O": -2.55}}, "run_times": ["r²SCAN+rVV10 relaxation, perturbation theory with a field and Allen–Feldman sums in our DFT code (103 atoms): 899 s on 16 vCPUs (AMD EPYC)."]}